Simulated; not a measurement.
{"formula": "V3Ni12Al", "space_group": "P4/mmm", "property": "relaxed structure and formation energy", "method": {"name": "r²SCAN", "program": "dft", "known_error": "On magnetic metals in our tests, it missed measured formation enthalpies by 0.08 eV per atom and volumes by 2% on average. Its competing phases and elements may have used any of our builds. Put on one zero, their energies agreed within 0.13 meV per atom in nine of ten, but about one magnetic run in fifty ended in another state."}, "notes": ["A learned potential took the relaxation's first steps, and DFT finished it. No distortion of lower symmetry was looked for, except any that an order of spins or orbitals brings, so the crystal may be unstable against one.", "The hull is built from a list of measured and predicted phases of these elements, in the same method. Most of those were relaxed by a learned potential and then loosely by DFT, which in a few left the potential's cell as it was.", "In our tests the cohesive energies of 22 transition metals missed by 0.4 eV per atom on average, and a compound carries its elements' errors in proportion.", "The states at the Fermi level are averaged over about 0.1 eV.", "A label such as V1 counts that element's sites, in the structure's order.", "The formation energy is relative to bcc V, ferromagnetic fcc Ni and fcc Al.", "Our list of phases has no other structure of this formula, so none was compared.", "r²SCAN can give a metal moments that are too large, or that the real one lacks, and can choose the wrong order."], "structure": {"cell": {"a": 3.522, "c": 14.097}, "sites": [["V", "1a", 0, 0, 0], ["V", "2g", 0, 0, 0.2526], ["Ni", "1c", 0.5, 0.5, 0], ["Ni", "1d", 0.5, 0.5, 0.5], ["Ni", "2h", 0.5, 0.5, 0.2495], ["Ni", "4i", 0, 0.5, 0.1259], ["Ni", "4i", 0, 0.5, 0.3728], ["Al", "1b", 0, 0, 0.5]], "relaxed_in": "r²SCAN", "before_relaxation": {"source": "a calculated one from the Alexandria database", "space_group": "P4/mmm", "cell": {"a": 3.561, "c": 14.243}, "sites": [["V", "1a", 0, 0, 0], ["V", "2g", 0, 0, 0.2529], ["Ni", "1c", 0.5, 0.5, 0], ["Ni", "1d", 0.5, 0.5, 0.5], ["Ni", "2h", 0.5, 0.5, 0.2492], ["Ni", "4i", 0, 0.5, 0.1252], ["Ni", "4i", 0, 0.5, 0.3727], ["Al", "1b", 0, 0, 0.5]]}}, "values": {"formation_energy_eV_per_atom": -0.251, "energy_above_hull_meV_per_atom": 35, "cohesive_energy_eV_per_atom": 4.84, "band_gap_eV": 0.0, "states_at_fermi_level_per_eV_per_atom": 0.75, "unenhanced_sommerfeld_coefficient_mJ_per_K2_per_mol_of_atoms": 1.77, "density_g_per_cm3": 8.4, "volume_Å3_per_atom": 10.93, "magnetic_order": "antiferromagnetic", "kind_of_order_is_decided_in_this_method": true, "net_moment_μB_per_formula_unit": 0.0, "dimensions_of_bonding": 3, "is_polar": false, "nearest_neighbours_Å": {"V–Ni": 2.44, "Ni–Ni": 2.47, "Ni–Al": 2.49}, "neighbours": {"V1 and V2": "12 Ni at 2.44 to 2.51 Å [cuboctahedron]", "Ni1, Ni3 and Ni4": "4 V at 2.49 to 2.51 Å and 8 Ni at 2.47 to 2.50 Å [cuboctahedron]", "Ni2": "4 Al at 2.49 Å and 8 Ni at 2.51 Å [cuboctahedron]", "Ni5": "2 V at 2.44 Å, 8 Ni (2 at 2.47, 4 at 2.49 and 2 at 2.51 Å) and 2 Al at 2.51 Å [cuboctahedron]", "Al": "12 Ni (4 at 2.49 and 8 at 2.51 Å) [cuboctahedron]"}, "shortest_distances_of_other_pairs_Å": {"V–Al": 3.49, "V–V": 3.52, "Al–Al": 3.52}, "lowest_mixture_of_other_formulas": [{"formula": "VNi3", "space_group": "I4/mmm", "share_of_atoms": 0.5, "formation_energy_eV_per_atom": -0.223, "structure_is_from": "the Materials Project"}, {"formula": "VNi6Al", "space_group": "P4/mmm", "share_of_atoms": 0.5, "formation_energy_eV_per_atom": -0.349, "structure_is_by_analogy": true}], "energy_above_that_mixture_meV_per_atom": 35}, "run_times": {"relaxation_and_ground_state": ["The learned potential PET-OMat, first guess at the structure, which DFT may not use (16 atoms): 5 s on 4 vCPUs (AMD EPYC).", "r²SCAN single point, 7 runs (16 atoms): from 17 s (50 k-points, spin-polarised) to 94 s (196 k-points, spin-polarised, light settings) on 4 vCPUs (Intel Xeon), summing to 5.5 min.", "r²SCAN single point, 9 runs (spin-polarised): from 20 s (32 atoms, 100 k-points, light settings) to 88 s (32 atoms, 675 k-points) on 16 vCPUs (Intel Xeon), summing to 6.5 min.", "r²SCAN relaxation (16 atoms, 256 k-points, spin-polarised, 5 steps): 63 s on 16 vCPUs (Intel Xeon).", "r²SCAN single point, 4 runs (32 atoms, 128 k-points, spin-polarised, light settings): 11 to 12 min each on 16 vCPUs (Intel Xeon), summing to 46 min.", "r²SCAN single point with band energies (32 atoms, 675 k-points, bands at 91 k-points, spin-polarised): 2.3 min on 16 vCPUs (Intel Xeon).", "Together these used 15 vCPU-hours."]}}